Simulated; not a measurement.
{"formula": "Cs2AgICl4", "space_group": "Imma", "property": "orbital make-up of the electronic states", "method": {"name": "r²SCAN+rVV10, with Löwdin's projections of the states", "program": "our DFT code", "known_error": "In our tests on 61 crystals, our DFT code and VASP agreed within 0.05 eV on a centre and 1 point on a share nine times in ten, but another choice of orbitals often changes a share by 10 to 60% of itself, and typically moves a centre by 0.1 eV, or by 0.3 for an early metal's d and 0.7 for a metal's p."}, "notes": ["Our DFT code projects the states on free atoms' orbitals, made orthogonal by Löwdin's method, and our own script averages over energy, so counts and shares are approximate.", "A shell's centre is the mean energy of the middle 80% of its filled states, over all its element's atoms, and its marks are the means around their 10% and 90% points. Its count includes its share of the bonds, so a formally empty shell has one too.", "Energies are from the valence-band top, and states are counted down to −12 eV, or −17 for Cs 5p, I 5p and Cl 3p. A shell may have gaps between its marks, so its centre is a mean and needn't be a level. Weight in a distant band can pull a mark far out, and the centre too.", "The shares of the highest filled and the lowest empty state are means over any states that are degenerate with them. Those within 0.3 eV can differ, since a flatter band nearby can outweigh that state.", "The rest of the states lies in shells that aren't named, such as most elements' outer s, or in no orbital, as between the atoms. Most metals' empty p shells aren't projected on, so their neighbours' counts and shares take in part of that weight.", "The empty d shell of Cs isn't projected on, so the other atoms' shares take in part of that weight.", "These states are calculated without spin–orbit coupling, which would split Cs 5p and I 5p.", "The remaining notes are on the crystal's structure and ground state.", "The gap of a halide in r²SCAN+rVV10 is typically 25 to 35% too narrow, by our tests.", "With spin–orbit coupling a gap in r²SCAN+rVV10 is usually too narrow, so it needn't be nearer the real one than the gap without."], "values": {"filled_shells": {"Cs 5p": {"electrons_per_atom": 6.0, "centre_eV": -7.56, "lower_mark_eV": -7.8, "upper_mark_eV": -7.1}, "Ag 4d": {"electrons_per_atom": 9.8, "centre_eV": -2.18, "lower_mark_eV": -3.5, "upper_mark_eV": -0.9}, "I 5p": {"electrons_per_atom": 4.8, "centre_eV": -1.47, "lower_mark_eV": -4.9, "upper_mark_eV": -0.2}, "Cl 3p": {"electrons_per_atom": 5.6, "centre_eV": -2.36, "lower_mark_eV": -4.1, "upper_mark_eV": -0.9}}, "shares_within_0.3_eV_of_the_valence_band_top_percent": {"I 5p": 71, "Cl 3p": 26, "Ag 4d": 2, "the rest": 1}, "shares_within_0.3_eV_of_the_conduction_band_bottom_percent": {"I 5p": 55, "Cl 3p": 32, "the rest": 13}, "shares_of_the_highest_filled_state_percent": {"I 5p": 80, "Cl 3p": 19}, "shares_of_the_lowest_empty_state_percent": {"I 5p": 53, "Cl 3p": 29, "the rest": 17}}, "structure": {"cell": {"a": 8.863, "b": 11.417, "c": 11.641}, "sites": [["Cs", "4a", 0, 0, 0], ["Cs", "4c", 0.25, 0.25, 0.25], ["Ag", "4b", 0, 0, 0.5], ["I", "4d", 0.25, 0.25, 0.75], ["Cl", "8h", 0, 0.0373, 0.3004], ["Cl", "8i", 0.2417, 0.25, 0.9701]], "relaxed_in": "r²SCAN+rVV10", "starting_structure": "a calculated one from the Alexandria database"}, "ground_state": {"method": "r²SCAN+rVV10", "program": "our DFT code", "energy_above_hull_meV_per_atom": 155, "magnetic_order": "none"}, "notes_on_the_results": {"notes": ["The highest energy at which Cs 5p holds most of the states is −7.15 eV, and the next band begins 2.10 eV above that.", "The remaining notes are on the crystal's structure and ground state.", "The crystal's relaxation began in space group C2/c with 16 atoms in the primitive cell, and ended within 0.03 Å of the higher symmetry of space group Imma."]}, "run_times": {"this_property": ["Our DFT code, r²SCAN+rVV10 single point with density of states (16 atoms, 36 k-points, 392-point k-mesh for the density of states): 85 s on 16 vCPUs (Intel Xeon)."]}}